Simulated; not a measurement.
{"formula": "HfIrZn11", "space_group": "C2/m", "property": "optical response and colour of a metal", "method": {"name": "r²SCAN", "program": "dft", "known_error": "In our tests on 21 metals, its reflectance near 633 nm missed the measured one by 4 percentage points in the median, but by 19 to 28 in copper, TiN and AuAl₂, and in an earlier test by 38 in VN."}, "notes": ["The spectrum is that of independent particles, without local fields or spin–orbit coupling. The free electrons' damping isn't calculated, but taken as 0.1 eV. The transitions between bands are smeared by 0.1 eV, and their lifetimes, which would smooth peaks and dips, are left out.", "A reflectance is a flat surface's at normal incidence, and the colour is that of its mirror reflection in daylight. They and ε are means over polarisations. The film is free-standing and has that mean ε, and the sunlight is AM1.5G. The sphere is far smaller than the wavelength, and a value for a range is a mean over photon energy. The dip is the lowest clear local minimum from 390 to 750 nm, and its place is only rough.", "The lowest plasmon is taken as the first energy at which ε₁ rises through zero with an ε₂ under 2, or under 5 if that zero is sharp. The strongest peak of energy loss can lie far higher. Over 8 eV ε₁ often grazes zero, so the plasmon can be many eV wide, and another zero could have counted. Its energy hasn't been tested against measurement."], "values": {"unscreened_plasma_energy_of_free_electrons_eV": 4.25, "least_unscreened_plasma_energy_over_polarisations_eV": 3.9, "polarisation_of_plasmon_and_onset": "in the direction in which the crystal conducts best", "lowest_plasmon_eV": 13.86, "interband_onset_eV": null, "reflectance_percent": {"450 nm": 52, "550 nm": 54, "633 nm": 58, "650 nm": 58}, "permittivity_at_633_nm": {"ε1": -3.8, "ε2": 20}, "dip_in_reflectance": {"wavelength_nm": 480, "reflectance_percent": 50}, "interband_ε2": {"0.5 eV": 97, "0.75 eV": 67, "1 eV": 47, "1.25 eV": 34, "1.5 eV": 28, "2 eV": 19, "3 eV": 18, "5 eV": 8.1}, "plasmonic_quality_−ε1/ε2_at_633_nm": 0.2, "colour_CIELAB": {"L*": 79, "a*": 3, "b*": 3, "C*": 4}, "sunlight_absorbed_by_an_opaque_piece_percent": 37, "daylight_through_a_10_nm_film_percent": 24, "width_of_hyperbolic_range_eV": 0.0, "absorption_of_a_small_sphere_in_water_um2_per_um3": {"400 to 700 nm": 14, "700 to 1350 nm": 4.4}, "mean_interband_ε2_from_800_to_2500_nm": 51}, "structure": {"cell": {"a": 5.056, "b": 12.373, "c": 6.515, "beta": 111.3}, "sites": [["Hf", "2a", 0, 0, 0], ["Ir", "2c", 0, 0, 0.5], ["Zn", "2d", 0, 0.5, 0.5], ["Zn", "4e", 0.25, 0.25, 0], ["Zn", "8j", 0.1012, 0.3944, 0.2084], ["Zn", "8j", 0.1594, 0.1743, 0.3508]], "relaxed_in": "r²SCAN", "starting_structure": "a calculated one from the Alexandria database"}, "ground_state": {"method": "r²SCAN", "program": "dft", "energy_above_hull_meV_per_atom": 72, "magnetic_order": "none"}, "notes_on_the_results": {"notes": ["The free electrons' plasma energy is 4.25 eV (4.6 nearly perpendicular to the ab plane, 4.3 at 10° from a and 3.9 along b). The plasmon is given for light polarised in the direction in which the crystal conducts best. That polarisation's ε₁ first rises through zero at 2.52 eV, but with an ε₂ of 15 that is too damped to count as a plasmon. The lowest zero that is sharp, or has little loss, is the plasmon at 13.86 eV.", "For light polarised in the direction in which the crystal conducts best, the ε₂ of the transitions between bands is already over 1 at 0.3 eV, the lowest energy that is looked at, so no onset is given. A clear window, in which it stays under 1 just above the plasmon, is looked for only where the plasmon lies under 5 eV.", "At 633 nm, by axis, ε is −6.8 + 19i at 11° from a, −5.2 + 20i at 33° from c and 0.50 + 20i along b. Depending on the polarisation, the reflectance runs from 53 to 60%, a contrast of 7 points.", "The absorption of a small sphere of it in water has no strong, clear peak between 0.5 and 5 eV, but rises to 60 μm² per μm³ by 5 eV. The sphere's plasmon needs ε₁ near −3.5 and a small ε₂.", "From 1.93 eV to 3.33 eV, ε₁ is negative for one polarisation and positive for another. But to count as hyperbolic it has to be larger in size than ε₂ in both, and no such range is 0.05 eV wide. Within that stretch it comes nearest at 3.07 eV, where ε is −2.9 + 19i along a and 3.0 + 20i along b."]}, "run_times": {"this_property": ["r²SCAN single point with independent-particle optics (13 atoms, 375 k-points, 158 bands, k·p interpolation between the k-points): 61 s on 16 vCPUs (AMD EPYC)."]}}